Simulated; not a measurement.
{"formula": "Cs2KCr2Br7", "space_group": "I4/mmm", "property": "electric field gradients and quadrupole couplings", "method": {"name": "r²SCAN+U+rVV10 (U = 1 eV on Cr)", "program": "dft", "known_error": "In our tests on 74 crystals, none a known magnet or with a U, 83 quadrupole couplings lay typically 10% from the measured ones, but small ones can be far off, and in four salts with nearly degenerate d orbitals Fe's Mössbauer splittings were mostly 1.6 to 3 times too large."}, "notes": ["The gradients are for atoms at rest. Vzz is the tensor's principal value of largest size. A coupling is the size of eQVzz/h, for the isotope's tabulated quadrupole moment Q (Stone, IAEA, INDC(NDS)-0833, 2021). A site's number counts its element's sites in the structure's order.", "The gradients are those of the magnetic state, whose order, uneven filling of the orbitals or slight distortion can give a site a gradient or an asymmetry that the structure's symmetry forbids. Where it makes a site's atoms differ, the largest is given. An NQR line leaves out the hyperfine field of that order, which would split it.", "The remaining notes are on the crystal's structure and ground state.", "r²SCAN+U+rVV10 can choose the wrong magnetic order, or give one to a crystal that really has none."], "caution": "Some of these results are doubtful; see the notes after them.", "values": {"sites": {"Cs": {"Vzz_1e21_V_per_m2": -0.02}, "K": {"Vzz_1e21_V_per_m2": 0.03}, "Cr": {"Vzz_1e21_V_per_m2": -0.81, "asymmetry": 0.0, "isotope": "53Cr", "quadrupole_coupling_size_MHz": 2.94, "highest_NQR_line_MHz": 1.47}, "Br1": {"Vzz_1e21_V_per_m2": 29.6, "asymmetry": 0.0, "Vzz_axis": "along c (towards a neighbouring Cr)", "isotope": "79Br", "quadrupole_coupling_size_MHz": 221, "highest_NQR_line_MHz": 111}, "Br2": {"Vzz_1e21_V_per_m2": 14.4, "asymmetry": 0.0, "Vzz_axis": "along c (towards a neighbouring Cr)", "isotope": "79Br", "quadrupole_coupling_size_MHz": 108, "highest_NQR_line_MHz": 53.9}, "Br3": {"Vzz_1e21_V_per_m2": 26.8, "asymmetry": 0.06, "Vzz_axis": "at right angles to c (towards a neighbouring Cr)", "isotope": "79Br", "quadrupole_coupling_size_MHz": 200, "highest_NQR_line_MHz": 100}}}, "structure": {"cell": {"a": 5.274, "c": 27.753}, "sites": [["Cs", "4e", 0, 0, 0.181], ["K", "2a", 0, 0, 0], ["Cr", "4e", 0, 0, 0.4056], ["Br", "2b", 0, 0, 0.5], ["Br", "4e", 0, 0, 0.3107], ["Br", "8g", 0, 0.5, 0.09]], "relaxed_in": "r²SCAN+U+rVV10 (U = 1 eV on Cr)", "starting_structure": "a calculated one from the Alexandria database"}, "ground_state": {"method": "r²SCAN+U+rVV10", "program": "dft", "energy_above_hull_meV_per_atom": 43, "magnetic_order": "ferromagnetic", "kind_of_order_is_decided_in_this_method": false}, "notes_on_the_results": {"notes": ["By Löwdin's projections, Br1's p orbital along the axis of Vzz holds 1.69 electrons, and the two across it 1.94 each on average; Br2's p orbital along the axis of Vzz holds 1.75 electrons, and the two across it 1.85 each on average; Br3's p orbital along the axis of Vzz holds 1.70 electrons, and the two across it 1.90 each on average. These counts move charge from anions to cations, so they compare only between sites with like neighbours, and to about 0.03 electron. In our tests such counts followed large changes of a gradient, but not always those of about 10%.", "At Cs, K and Cr, a coarser mesh of k-points may change the gradient by up to a quarter, or by 0.04 × 10²¹ V/m² where it is small.", "At Cs the asymmetry comes out as 0.00, and 133Cs's coupling and highest NQR line as 0.0016 and 0.0003 MHz. Only Vzz is given as a value, and it shows only that the gradient is near zero, since in a metal so small a one may be mostly the k-mesh's noise.", "At K the asymmetry comes out as 0.00, and 39K's coupling and highest NQR line as 0.047 and 0.024 MHz. Only Vzz is given as a value, and it shows only that the gradient is near zero, since in a metal so small a one may be mostly the k-mesh's noise.", "The remaining notes are on the crystal's structure and ground state.", "The magnetic order is undecided, since the lowest states are too close to rank with confidence.", "The Cr ions lie on a symmetry axis and, by a rough count from the net moment, may have their d level partly filled, and no run started from a Jahn–Teller distortion that alternates from ion to ion. So r²SCAN+U+rVV10 could have missed a gap that needs such a distortion, or an order of the orbitals or charges.", "The electrons with a U may settle in several states, and this is the lowest that a search found in this cell.", "The crystal comes out as a metal with its U, which suits insulators: a U favours moments, and an order of charges or orbitals that would open a gap can be missed."]}, "run_times": {"this_property": ["r²SCAN+U+rVV10 single point with electric field gradients, 2 runs (12 atoms, spin-polarised): 48 s (256 k-points) and 49 s (576 k-points) on 16 vCPUs (Intel Xeon).", "r²SCAN+U+rVV10 single point (12 atoms, 256 k-points, spin-polarised): 1.9 min on 16 vCPUs (Intel Xeon).", "Together these used 56 vCPU-minutes."]}}